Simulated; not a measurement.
{"formula": "Ag3SbSe2S2", "space_group": "C2", "property": "Seebeck coefficient against doping and temperature", "of": {"carriers": "electrons"}, "method": {"name": "Boltzmann equation at a constant relaxation time, on r²SCAN's bands with spin–orbit coupling and without rVV10", "program": "The DFT code and BoltzTraP2 26.3.1", "known_error": "In our tests on 18 doped crystals with gaps under 1 eV in r²SCAN, it missed 76 measured coefficients by 24 μV/K in the median, and nine in ten by under 100."}, "notes": ["BoltzTraP2 interpolated the bands from 312 k-points that symmetry leaves distinct, and misses further points near the edges by about 2 meV.", "The undoped values hang on the gap, and the coefficient above all on the assumption that electrons and holes have the same relaxation time. At 300 K they hold only for a perfect crystal, since a real one's defects can outnumber so few carriers. At 300 K the coefficient can be tens of μV/K off, since the sums count no state over 18 kT from the Fermi level.", "Each mass is that of one parabolic band with as many electrons and the same conductivity or Seebeck coefficient. Those are of the electrons alone, and count the undoped crystal's own among them.", "The values without an axis are for grains of all orientations side by side. In so low a symmetry the axes are the conductivity's principal ones, which are found anew at each doping and temperature.", "While one sign of carrier conducts, the coefficient depends on how the relaxation time changes with energy, and not on its length. The second set of values has scattering in proportion to the density of states, which in doped crystals missed measurements by more, nearly always falling short, and sometimes had the wrong sign.", "Doping only moves the Fermi level in the static crystal's bands, which is crude at 10²¹ per cm³. Phonon drag and polarons are left out, and whether the crystal can be so doped or so heated isn't calculated.", "The remaining notes are on the crystal's structure and ground state.", "r²SCAN+rVV10 puts Cu's and Ag's filled d levels too high, so such a compound's gap is typically 0.6 to 1.1 eV too narrow, and can close."], "caution": "Some of these results are doubtful; see the notes after them.", "values": {"net_doping_per_cm3": [1e+18, 1e+19, 1e+20, 1e+21], "seebeck_coefficient_microvolt_per_K": {"300 K": [-285, -116, -34, null], "600 K": [-376, -196, -75, null], "900 K": [-250, -254, -125, null]}, "seebeck_coefficient_with_scattering_by_density_of_states_microvolt_per_K": {"300 K": [-231, -69, 0, null], "600 K": [-315, -132, -7, null], "900 K": [-295, -181, -30, null]}, "seebeck_coefficient_by_axis_microvolt_per_K": {"best conducting": {"300 K": [-284, -114, -31, null], "600 K": [-370, -190, -66, null], "900 K": [-226, -243, -109, null]}, "second": {"300 K": [-284, -117, -36, null], "600 K": [-377, -197, -78, null], "900 K": [-235, -257, -131, null]}, "third": {"300 K": [-289, -121, -39, null], "600 K": [-386, -204, -84, null], "900 K": [-314, -271, -141, null]}}, "conductivity_over_relaxation_time_1e18_per_ohm_m_s": {"300 K": [0.13, 1.2, 7.6, null], "600 K": [0.11, 1.1, 7.1, null], "900 K": [0.23, 0.88, 5.9, null]}, "conductivity_over_relaxation_time_by_axis_1e18_per_ohm_m_s": {"best conducting": {"300 K": [0.18, 1.7, 9.5, null], "600 K": [0.16, 1.4, 8.7, null], "900 K": [0.31, 1.1, 7.2, null]}, "second": {"300 K": [0.12, 1.1, 7.0, null], "600 K": [0.1, 0.96, 6.5, null], "900 K": [0.21, 0.8, 5.5, null]}, "third": {"300 K": [0.094, 0.89, 6.3, null], "600 K": [0.085, 0.8, 5.9, null], "900 K": [0.17, 0.69, 5.0, null]}}, "undoped_seebeck_coefficient_microvolt_per_K": {"300 K": -384, "600 K": -250, "900 K": -191}, "undoped_seebeck_coefficient_with_scattering_by_density_of_states_microvolt_per_K": {"300 K": -864, "600 K": -467, "900 K": -311}, "undoped_seebeck_coefficient_by_axis_microvolt_per_K": {"best conducting": {"300 K": -158, "600 K": -179, "900 K": -160}, "second": {"300 K": -546, "600 K": -251, "900 K": -167}, "third": {"300 K": -800, "600 K": -411, "900 K": -282}}, "undoped_conductivity_over_relaxation_time_1e18_per_ohm_m_s": {"300 K": 2.3e-05, "600 K": 0.016, "900 K": 0.19}, "undoped_conductivity_over_relaxation_time_by_axis_1e18_per_ohm_m_s": {"best conducting": {"300 K": 3.8e-05, "600 K": 0.023, "900 K": 0.26}, "second": {"300 K": 1.9e-05, "600 K": 0.014, "900 K": 0.18}, "third": {"300 K": 1.3e-05, "600 K": 0.01, "900 K": 0.13}}, "undoped_carriers_of_each_sign_per_cm3": {"300 K": 120000000000000.0, "600 K": 1.1e+17, "900 K": 1.7e+18}, "fermi_level_above_the_conduction_band_bottom_eV": {"300 K": [-0.02, 0.07, 0.29, null], "600 K": [-0.1, 0.04, 0.27, null], "900 K": [-0.15, -0.03, 0.22, null]}, "conductivity_mass_in_electron_masses": {"300 K": [0.21, 0.23, 0.37, null], "600 K": [0.25, 0.27, 0.4, null], "900 K": [0.31, 0.33, 0.48, null]}, "seebeck_mass_in_electron_masses": {"300 K": [0.19, 0.2, 0.25, null], "600 K": [0.21, 0.22, 0.28, null], "900 K": [0.24, 0.25, 0.34, null]}, "highest_power_factor_over_relaxation_time_1e10_W_per_m_K2_s": {"300 K": 2.8, "600 K": 11, "900 K": 16}, "doping_at_that_power_factor_per_cm3": {"300 K": 4e+20, "600 K": 7e+20, "900 K": 9e+20}, "seebeck_coefficient_at_that_power_factor_microvolt_per_K": {"300 K": -40, "600 K": -73, "900 K": -86}, "with_a_coefficient_of_at_least_100_microvolt_per_K": {"highest_power_factor_over_relaxation_time_1e10_W_per_m_K2_s": {"300 K": 1.7, "600 K": 4.4, "900 K": 12}, "doping_at_that_power_factor_per_cm3": {"300 K": 7e+18, "600 K": 2e+19, "900 K": 3e+20}, "seebeck_coefficient_at_that_power_factor_microvolt_per_K": {"300 K": -140, "600 K": -137, "900 K": -100}}, "gap_of_these_bands_eV": 0.56}, "structure": {"cell": {"a": 12.639, "b": 5.698, "c": 6.149, "beta": 118.61}, "sites": [["Ag", "2a", 0, 0, 0], ["Ag", "4c", 0.2191, 0.3434, 0.2694], ["Sb", "2b", 0, 0.4438, 0.5], ["Se", "4c", 0.1435, 0.169, 0.8354], ["S", "4c", 0.1099, 0.6717, 0.3511]], "relaxed_in": "r²SCAN+rVV10", "starting_structure": "a calculated one from the Open Quantum Materials Database"}, "ground_state": {"method": "r²SCAN+rVV10", "program": "dft", "energy_above_hull_meV_per_atom": 42, "magnetic_order": "none"}, "notes_on_the_results": {"notes": ["The undoped crystal's own electrons and holes change the coefficient by 10 μV/K or more up to 10¹⁸ per cm³ at 900 K, and the second set's often at heavier doping and lower temperature too. Those values hang on the gap, and on giving electrons and holes the same relaxation time. r²SCAN usually makes a gap too narrow. HSE06 gives these bands a gap of 1.07 eV.", "The bands have a gap of 0.56 eV, against a gap of 0.56 eV without spin–orbit coupling.", "Within 0.3 eV of their bottom, the conduction bands have minima at Γ (one valley).", "A null Seebeck coefficient at one doping is where the Fermi level would lie over 0.5 eV beyond the gap, which wasn't calculated.", "The highest power factor is sought among the dopings of 10¹⁷ to 10²¹ per cm³ that give the coefficient the carriers' own sign, and leave the Fermi level within 0.5 eV of the gap. At 300, 600 and 900 K it is still rising at one of those limits. At 300, 600 and 900 K its coefficient is under 100 μV/K in size, so the carriers' own conduction of heat would leave a poor thermoelectric.", "The remaining notes are on the crystal's structure and ground state.", "The crystal's relaxation moved far from the starting structure."]}, "run_times": {"this_property": ["r²SCAN single point, 2 runs (8 atoms): 22 s (200 k-points) and 46 s (48 k-points) on 4 vCPUs.", "r²SCAN single point with band energies (8 atoms, 120 k-points, bands at 172 k-points): 19 s on 16 vCPUs (AMD EPYC).", "r²SCAN single point with band energies (8 atoms, 120 k-points, bands at 5 k-points): 25 s on 4 vCPUs (AMD EPYC).", "r²SCAN+SOC single point with band energies, 4 runs (8 atoms, 96 k-points): from 27 s (bands at 34 k-points) to 83 s (bands at 131 k-points) on 16 vCPUs (AMD EPYC), summing to 3.1 min.", "BoltzTraP2, band interpolation and Boltzmann transport (8 atoms, 10 bands, 312 irreducible k-points): 15 s on 4 vCPUs (AMD EPYC).", "BoltzTraP2, band interpolation and search for valleys (8 atoms, 10 bands, 312 irreducible k-points): 12 s on 4 vCPUs (AMD EPYC).", "Together these used 62 vCPU-minutes."]}}